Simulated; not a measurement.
{"formula": "CsTlGeOS2", "space_group": "C2/m", "property": "refractive index and optical absorption", "method": {"name": "r²SCAN+rVV10 by independent particles, moved to HSE06's gap, without excitons, local fields, phonons or spin–orbit coupling", "program": "dft", "known_error": "In our tests on 54 crystals with direct gaps over 1.2 eV, it missed the refractive index measured below the gap by 3% on average, while Abbe numbers were about a quarter too high, and absorption near the edge was often only half the measured."}, "notes": ["If p, d or f levels of Tl form a band edge, spin–orbit coupling mixes them, which can brighten a weak or forbidden transition, though not one that parity forbids, and can shrink the spread between polarisations.", "The onsets share the error of HSE06's gap. In our tests on 56 compounds of Tl, Pb or Bi, HSE06 without spin–orbit coupling missed the measured gap by 0.5 eV on average, and was usually too wide.", "Coordinates of k are in the reciprocal axes of the conventional cell.", "The remaining notes are on the crystal's structure and ground state.", "The gap in r²SCAN+rVV10 is typically 20 to 30% too narrow, by our tests.", "With spin–orbit coupling a gap in r²SCAN+rVV10 is usually too narrow, so it needn't be nearer the real one than the gap without."], "caution": "Some of these results are doubtful; see the notes after them.", "values": {"refractive_index_at_long_wavelengths": 2.12, "electronic_permittivity": 4.52, "refractive_index_at_589_nm": 2.22, "refractive_index_at_589_nm_by_polarisation": {"along b": 2.14, "nearly perpendicular to the ab plane": 2.21, "at 4° from a": 2.31}, "birefringence_at_long_wavelengths": 0.159, "birefringence_at_589_nm": 0.173, "abbe_number": 15, "onset_of_direct_absorption_at_1_per_μm_eV": 3.63, "onset_above_band_gap_eV": 0.18, "onset_of_direct_absorption_at_10_per_μm_eV": 4.06, "direct_absorption_at_589_nm_per_μm": 0, "efficiency_of_an_ideal_solar_cell_0.5_μm_thick_by_direct_absorption_percent": 0.8}, "structure": {"cell": {"a": 13.205, "b": 6.696, "c": 9.911, "beta": 131.3}, "sites": [["Cs", "4i", 0.2361, 0, 0.1321], ["Tl", "4i", 0.0952, 0, 0.3733], ["Ge", "4i", 0.3955, 0, 0.8247], ["O", "4g", 0, 0.3107, 0], ["S", "4i", 0.1932, 0, 0.7301], ["S", "4i", 0.4068, 0, 0.6177]], "relaxed_in": "r²SCAN+rVV10", "starting_structure": "a calculated one from the Open Quantum Materials Database"}, "ground_state": {"method": "r²SCAN+rVV10", "program": "dft", "energy_above_hull_meV_per_atom": 21, "magnetic_order": "none"}, "notes_on_the_results": {"notes": ["Every transition is moved up by 0.57 eV, which makes the least direct gap 3.59 eV, as in HSE06. The band gap in HSE06 is 3.45 eV, and without phonons nothing is absorbed between the two.", "The transition across r²SCAN+rVV10's least direct gap, at a point near k = (0.01, 0.56, −0.04), is weak: its Kane energy 2|p|²/m is 0.33 eV, as a mean over polarisations. The first transition at that point whose mean Kane energy is 1 eV or more lies 0.56 eV higher.", "Some polarisation reaches 1 per μm at 3.61 eV, and at 4.09 eV all of them do, a spread of 0.48 eV. The first polarisation lies at 27° from a and the last at 28° from c, 77° apart.", "Up to 11 eV, the mean ε₂, smoothed by 0.1 eV, has peaks of 7.7 at 5.5 eV and 4.2 at 8.0 eV.", "Spin–orbit coupling, which is left out, narrows the least direct gap by 0.18 eV, and may move the onsets by as much.", "The remaining notes are on the crystal's structure and ground state.", "The crystal's relaxation began in space group P-1 with 12 atoms in the primitive cell, and ended within 0.03 Å of the higher symmetry of space group C2/m."]}, "run_times": {"this_property": ["HSE06 single point with band energies (12 atoms, 36 k-points, bands at 8 k-points): 30 s on 16 vCPUs (Intel Xeon).", "r²SCAN+rVV10 single point with independent-particle optics (12 atoms, 75 k-points, 113 bands, k·p interpolation between the k-points): 35 s on 16 vCPUs (Intel Xeon).", "r²SCAN+rVV10 single point with independent-particle optics (12 atoms, 75 k-points, 1 k-point for the optics, 26 empty bands): 15 s on 16 vCPUs (AMD EPYC).", "Together these used 21 vCPU-minutes."]}}